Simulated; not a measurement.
{"formula": "Nb4AlC3", "space_group": "P6_3/mmc", "property": "the elastic constants, and the bulk, shear and Young's moduli", "method": {"name": "small strains, starting from the crystal as relaxed in vdW-DF-cx", "program": "VASP 6.6.1", "run_in": "vdW-DF-cx", "as_run": ["VASP strained the relaxed crystal, in vdW-DF-cx."], "in_general": "The cell is strained slightly along each independent direction, its atoms are relaxed, and the elastic constants are read from the stresses, in the ground state's own method and magnetic order. The moduli are Hill's means for a dense polycrystal at 0 K. They say how a perfect crystal gives at first, and nothing of when it yields or breaks. Our DFT code, VASP or ABINIT gives the forces and stresses, and our own scripts fit the constants to them. Outside our DFT code they also relax the atoms, and they correct VASP's stress for its cutoff."}, "notes": ["VASP strained the relaxed crystal, in vdW-DF-cx."], "caution": "Some of these results are doubtful; see the notes after them.", "structure": {"cell": {"a": 3.128, "c": 24.194}, "sites": [["Nb", "4e", 0, 0, 0.157], ["Nb", "4f", "1/3", "2/3", 0.055], ["Al", "2c", "1/3", "2/3", 0.25], ["C", "2a", 0, 0, 0], ["C", "4f", "1/3", "2/3", 0.6083]], "relaxed_in": "vdW-DF-cx", "starting_structure": "a calculated one from the Materials Project"}, "values": {"bulk_modulus_in_GPa": 227, "shear_modulus_in_GPa": 153, "Young's_modulus_in_GPa": 375}, "notes_on_the_results": {"notes": ["Elastic constants in GPa (atoms relaxed under strains of about 2%, x along a and y in the plane of a and b): C₁₁ = 441, C₁₂ = 130, C₁₃ = 137, C₃₃ = 358, C₄₄ = 169.", "A polycrystal, by Hill's mean: bulk modulus 227 GPa, shear modulus 153 GPa, Young's modulus 375 GPa, Poisson's ratio 0.22.", "A strain moves atoms by up to 0.07 Å, so a constant may depend on the strain's size."]}, "run_times": {"this_calculation": ["The learned potential PET-OMat, finite-difference Hessian to precondition DFT's relaxation, 5 runs (16 atoms): 8 to 10 s each on 4 vCPUs (AMD EPYC), summing to 46 s.", "VASP, vdW-DF-cx relaxation in a fixed cell for the elastic constants, 5 runs (16 atoms, 972 k-points): from 9.2 min (3 steps) to 34 min (4 steps) on 32 vCPUs (AMD EPYC), summing to 1.8 h.", "VASP, vdW-DF-cx single point for the elastic constants (16 atoms, 972 k-points): 3.5 min on 32 vCPUs (AMD EPYC).", "Together these used 59 vCPU-hours."]}}